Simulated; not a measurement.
{"formula": "LuCu6O8", "space_group": "Fm-3m", "property": "magnetic moments under pressure", "method": {"name": "r²SCAN, from cells of slightly less and more volume with the shape and atoms relaxed, at 0 K", "program": "dft", "known_error": "In our tests of r²SCAN on three strongly magnetic metals, the net moment's fall with pressure was within 12% of the measured one in two of them, but three times too small in YFe₂, and in 29 crystals whose d ln m/d ln V was 1 or more, another meta-GGA found no magnetic order in half, and typically differed by a factor of two in the rest."}, "notes": ["The remaining notes are on the crystal's structure and ground state.", "Without a U, r²SCAN can turn an insulating oxide or halide with moments into a metal.", "r²SCAN can give a metal moments that are too large, or that the real one lacks, and can choose the wrong order."], "caution": "The crystal's structure or ground state is in some doubt; see the notes after the results.", "structure": {"cell": {"a": 9.185}, "sites": [["Lu", "4a", 0, 0, 0], ["Cu", "24d", 0, 0.25, 0.25], ["O", "32f", 0.1432, 0.1432, 0.1432]], "relaxed_in": "r²SCAN", "starting_structure": "a calculated one, made by putting other elements into a structure from the Materials Project or the Crystallography Open Database and relaxing it with the learned potential PET-OMat"}, "values": {"log_moment_slope_with_log_volume": 0.49, "hydrostatic_bulk_modulus_GPa": 148}, "ground_state": {"method": "r²SCAN", "program": "dft", "energy_above_hull_meV_per_atom": 44, "magnetic_order": "ferrimagnetic"}, "notes_on_the_results": {"notes": ["With 2% less and more volume (steps of 0.02 in ln V), and the shape and atoms relaxed, in the same magnetic order, the pressure changes by +3.08 and −2.82 GPa, which is a bulk modulus of 148 GPa.", "The integral of the spin density's size, which is 0.25 μB per atom, changes by −0.99% when squeezed and by +0.98% when stretched, so d ln m/d ln V is 0.49. The net moment changes by −0.006 and +0.007 μB per formula unit.", "The remaining notes are on the crystal's structure and ground state.", "In its magnetic order, a distortion strains the crystal by up to 0.4% and shifts atoms by up to 0.02 Å, which is averaged out in the structure that is given."]}, "run_times": {"this_property": ["r²SCAN relaxation in a fixed cell, 5 runs (15 atoms, 8×8×8 k-mesh, spin-polarised): from 19 s (1 step) to 37 s (4 steps) on 16 vCPUs (AMD EPYC), summing to 2.5 min."]}}